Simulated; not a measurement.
{"formula": "NbVIrPt", "space_group": "Pmmm", "property": "electric field gradients and quadrupole couplings", "method": {"name": "r²SCAN", "program": "dft", "known_error": "These runs use the DFT code's usual PAW data, as the ground state did."}, "notes": ["The gradients are for atoms at rest. Vzz is the tensor's principal value of largest size. A coupling is the size of eQVzz/h, for the isotope's tabulated quadrupole moment Q (Stone, IAEA, INDC(NDS)-0833, 2021).", "Spin–orbit coupling is left out, which can move the gradients at and beside Ir and Pt. In our tests it moved some heavy elements' by next to nothing, and Bi's in Bi₂Se₃ by over half.", "We haven't compared a gradient at Pt with measurement, so the known error doesn't cover it.", "The gradients are those of the magnetic state, whose order, uneven filling of the orbitals or slight distortion can give a site a gradient or an asymmetry that the structure's symmetry forbids. Where it makes a site's atoms differ, the largest is given. An NQR line leaves out the hyperfine field of that order, which would split it."], "caution": "Some of these results are doubtful; see the notes after them.", "structure": {"cell": {"a": 3.896, "b": 3.889, "c": 3.975}, "sites": [["Nb", "1a", 0, 0, 0], ["V", "1d", 0.5, 0, 0.5], ["Ir", "1f", 0.5, 0.5, 0], ["Pt", "1g", 0, 0.5, 0.5]], "relaxed_in": "r²SCAN", "starting_structure": "a calculated one from the Alexandria database"}, "values": {"sites": {"Nb": {"Vzz_1e21_V_per_m2": -1.99, "asymmetry": 0.82, "isotope": "93Nb", "quadrupole_coupling_size_MHz": 15.4, "highest_NQR_line_MHz": 2.42}, "V": {"Vzz_1e21_V_per_m2": 0.29, "asymmetry": 0.98, "isotope": "51V", "quadrupole_coupling_size_MHz": 0.363, "highest_NQR_line_MHz": 0.07}, "Ir": {"Vzz_1e21_V_per_m2": -4.69, "asymmetry": 0.02, "Vzz_axis": "along b", "isotope": "191Ir", "quadrupole_coupling_size_MHz": 92.5, "highest_NQR_line_MHz": 46.3}, "Pt": {"Vzz_1e21_V_per_m2": 3.95, "asymmetry": 0.65}}}, "ground_state": {"method": "r²SCAN", "program": "dft", "energy_above_hull_meV_per_atom": 35, "magnetic_order": "antiferromagnetic"}, "notes_on_the_results": {"notes": ["By Löwdin's projections in the DFT code, Ir's d orbitals hold 7.95 electrons, and dxy + dx²−y² − (dxz + dyz)/2 − dz² is −0.03, with z along the axis of Vzz. These counts move charge from anions to cations, so they compare only between sites with like neighbours, and to about 0.03 electron. A positive imbalance makes Vzz more positive, but uneven p orbitals, which aren't counted, often outweigh it.", "The gradient at Pt is what is left of large parts that cancel.", "The gradient at Ir is less sure than the known error says.", "At Nb, V and Pt, a coarser mesh of k-points may change the gradient by up to a quarter, or by 0.04 × 10²¹ V/m² where it is small.", "Where the asymmetry is near 1, Vzz's sign and axis say little.", "The remaining notes are on the crystal's structure and ground state.", "Only some starts reach its moments, and DFT often gives such a metal moments that the real one lacks, so this one's may not be real."]}, "run_times": {"this_property": ["r²SCAN single point with electric field gradients (8 atoms, 3,328 k-points, spin-polarised): 62 s on 16 vCPUs (Intel Xeon).", "r²SCAN single point with electric field gradients on a coarser k-mesh as a check (8 atoms, 1,408 k-points, spin-polarised): 66 s on 16 vCPUs (Intel Xeon).", "r²SCAN single point (8 atoms, 1,728 k-points, spin-polarised): 80 s on 16 vCPUs (AMD EPYC).", "Together these used 55 vCPU-minutes."]}}